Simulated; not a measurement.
{"formula": "Nb2NiAl3", "space_group": "P6_3/mmc", "property": "relaxed structure and formation energy", "method": {"name": "r²SCAN", "program": "dft", "known_error": "On alloys and other crystals with few anions or none in our tests, it missed measured formation enthalpies by 0.05 eV per atom and volumes by 1.5% on average. Its competing phases and elements may have used any of our builds. Put on one zero, their energies agreed within 0.13 meV per atom in nine of ten, but about one magnetic run in fifty ended in another state."}, "notes": ["A learned potential took the relaxation's first steps, and DFT finished it. No distortion of lower symmetry was looked for, except any that an order of spins or orbitals brings, so the crystal may be unstable against one.", "The hull is built from a list of measured and predicted phases of these elements, in the same method. Most of those were relaxed by a learned potential and then loosely by DFT, which in a few left the potential's cell as it was.", "In our tests the cohesive energies of 22 transition metals missed by 0.4 eV per atom on average, and a compound carries its elements' errors in proportion.", "The states at the Fermi level are averaged over about 0.1 eV.", "The formation energy is relative to bcc Nb, ferromagnetic fcc Ni and fcc Al.", "Our list of phases has no other structure of this formula, so none was compared."], "values": {"formation_energy_eV_per_atom": -0.578, "energy_above_hull_meV_per_atom": 0, "cohesive_energy_eV_per_atom": 5.29, "band_gap_eV": 0.0, "states_at_fermi_level_per_eV_per_atom": 0.27, "unenhanced_sommerfeld_coefficient_mJ_per_K2_per_mol_of_atoms": 0.64, "density_g_per_cm3": 6.09, "volume_Å3_per_atom": 14.78, "magnetic_order": "none", "dimensions_of_bonding": 3, "is_polar": false, "nearest_neighbours_Å": {"Ni–Al": 2.45, "Nb–Nb": 2.81}, "neighbours": {"Nb": "4 Nb (1 at 2.81 and 3 at 3.15 Å), 9 Al (3 at 2.89 and 6 at 2.92 Å) and 3 Ni at 3.01 Å", "Ni": "6 Al at 2.45 Å and 6 Nb at 3.01 Å [icosahedron]", "Al": "2 Ni at 2.45 Å, 4 Al (2 at 2.55 and 2 at 2.58 Å) and 6 Nb (2 at 2.89 and 4 at 2.92 Å) [icosahedron]"}, "shortest_distances_of_other_pairs_Å": {"Ni–Ni": 3.9}, "lowest_mixture_of_other_formulas": [{"formula": "NbNi4Al5", "space_group": "P4/mmm", "share_of_atoms": 0.417, "formation_energy_eV_per_atom": -0.622, "structure_is_from": "Alexandria"}, {"formula": "Nb2Al", "space_group": "P4_2/mnm", "share_of_atoms": 0.35, "formation_energy_eV_per_atom": -0.349, "structure_is_from": "the Materials Project"}, {"formula": "NbAl3", "space_group": "I4/mmm", "share_of_atoms": 0.233, "formation_energy_eV_per_atom": -0.481, "structure_is_from": "the Materials Project"}], "energy_above_that_mixture_meV_per_atom": -85}, "structure": {"cell": {"a": 5.127, "c": 7.791}, "sites": [["Nb", "4f", "1/3", "2/3", 0.0699], ["Ni", "2a", 0, 0, 0], ["Al", "6h", 0.8324, 0.6648, 0.25]], "relaxed_in": "r²SCAN", "before_relaxation": {"source": "a calculated one from the Open Quantum Materials Database", "space_group": "P6_3/mmc", "cell": {"a": 5.155, "c": 7.797}, "sites": [["Nb", "4f", "1/3", "2/3", 0.0706], ["Ni", "2a", 0, 0, 0], ["Al", "6h", 0.8319, 0.6638, 0.25]]}}, "notes_on_the_results": {"notes": ["The relaxed crystal is itself among the listed phases, one from OQMD.", "No lower state came from starting with parallel or opposed spins.", "Its electrons could fill whole bands, but these overlap the next by at least 0.83 eV."]}, "run_times": {"relaxation_and_ground_state": ["The learned potential PET-OMat, first guess at the structure, which DFT may not use (12 atoms): 7 s on 4 vCPUs (AMD EPYC).", "r²SCAN single point, 9 runs (12 atoms): from 7 s (240 k-points, light settings) to 20 s (245 k-points, spin-polarised, light settings) on 4 vCPUs, summing to 2.0 min.", "r²SCAN single point, 3 runs (24 atoms, spin-polarised, light settings): from 12 s (147 k-points) to 21 s (120 k-points) on 16 vCPUs (AMD EPYC), summing to 48 s.", "r²SCAN relaxation (12 atoms, 320 k-points, 4 steps): 6 s on 16 vCPUs (AMD EPYC).", "r²SCAN single point with band energies (12 atoms, 320 k-points, bands at 129 k-points): 9 s on 16 vCPUs (AMD EPYC).", "Together these used 25 vCPU-minutes."]}}